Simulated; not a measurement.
{"formula": "Zr5ZnSi3", "space_group": "P6_3/mcm", "property": "relaxed structure and formation energy", "method": {"name": "r²SCAN", "program": "dft", "known_error": "On alloys and other crystals with few anions or none in our tests, it missed measured formation enthalpies by 0.05 eV per atom and volumes by 1.5% on average. Its competing phases and elements may have used any of our builds. Put on one zero, their energies agreed within 0.13 meV per atom in nine of ten, but about one magnetic run in fifty ended in another state."}, "notes": ["A learned potential took the relaxation's first steps, and DFT finished it. No distortion of lower symmetry was looked for, except any that an order of spins or orbitals brings, so the crystal may be unstable against one.", "The hull is built from a list of measured and predicted phases of these elements, in the same method. Most of those were relaxed by a learned potential and then loosely by DFT, which in a few left the potential's cell as it was.", "In our tests the cohesive energies of 22 transition metals missed by 0.4 eV per atom on average, and a compound carries its elements' errors in proportion.", "The states at the Fermi level are averaged over about 0.1 eV.", "A label such as Zr1 counts that element's sites, in the structure's order.", "The formation energy is relative to ω-Zr (lower in r²SCAN than its usual form), hcp Zn and diamond Si.", "Our list of phases has no other structure of this formula, so none was compared."], "values": {"formation_energy_eV_per_atom": -0.737, "energy_above_hull_meV_per_atom": 99, "cohesive_energy_eV_per_atom": 5.62, "band_gap_eV": 0.0, "states_at_fermi_level_per_eV_per_atom": 0.75, "unenhanced_sommerfeld_coefficient_mJ_per_K2_per_mol_of_atoms": 1.77, "density_g_per_cm3": 6.09, "volume_Å3_per_atom": 18.35, "magnetic_order": "none", "dimensions_of_bonding": 3, "is_polar": false, "nearest_neighbours_Å": {"Zr–Zn": 2.7, "Zr–Si": 2.79, "Zr–Zr": 2.83}, "neighbours": {"Zr1": "8 Zr (2 at 2.83 and 6 at 3.30 Å) and 6 Si at 2.93 Å", "Zr2": "2 Zn at 2.70 Å, 5 Si (2 at 2.79, 1 at 2.80 and 2 at 2.95 Å) and 8 Zr (4 at 3.30 and 4 at 3.65 Å)", "Zn": "6 Zr at 2.70 Å and 2 Zn at 2.83 Å", "Si": "9 Zr at 2.79 to 2.95 Å"}, "shortest_distances_of_other_pairs_Å": {"Zn–Si": 3.42, "Si–Si": 3.46}, "lowest_mixture_of_other_formulas": [{"formula": "Zr3Si2", "space_group": "P4/mbm", "share_of_atoms": 0.833, "formation_energy_eV_per_atom": -0.928, "structure_is_from": "the Materials Project"}, {"formula": "ZrZn2", "space_group": "Fd-3m", "share_of_atoms": 0.167, "formation_energy_eV_per_atom": -0.374, "structure_is_from": "the Materials Project"}], "energy_above_that_mixture_meV_per_atom": 99}, "structure": {"cell": {"a": 8.203, "c": 5.669}, "sites": [["Zr", "4d", "1/3", "2/3", 0], ["Zr", "6g", 0.2798, 0, 0.25], ["Zn", "2b", 0, 0, 0], ["Si", "6g", 0.6208, 0, 0.25]], "relaxed_in": "r²SCAN", "before_relaxation": {"source": "a guess, made by putting other elements into another crystal's structure, and relaxing or resizing it with learned potentials", "space_group": "P6_3/mcm", "cell": {"a": 8.216, "c": 5.654}, "sites": [["Zr", "4d", "1/3", "2/3", 0], ["Zr", "6g", 0.2784, 0, 0.25], ["Zn", "2b", 0, 0, 0], ["Si", "6g", 0.6176, 0, 0.25]]}}, "notes_on_the_results": {"notes": ["The relaxed crystal is itself among the listed phases, one built by analogy with a form of Zr₅ZnSn₃.", "No lower state came from starting with parallel or opposed spins. The first, coarse run had moments, which died in the relaxation."]}, "run_times": {"relaxation_and_ground_state": ["The learned potential PET-MAD, first guess at the structure, which DFT may not use (18 atoms): 9 s on 4 vCPUs (AMD EPYC).", "r²SCAN single point, 8 runs (18 atoms): from 16 s (150 k-points, light settings) to 44 s (150 k-points, spin-polarised, light settings) on 4 vCPUs (Intel Xeon), summing to 4.2 min.", "r²SCAN single point, 10 runs (18 atoms, 150 k-points, spin-polarised, light settings): 11 to 45 s each on 16 vCPUs (Intel Xeon), summing to 3.9 min.", "r²SCAN relaxation, 2 runs (18 atoms, 175 k-points, spin-polarised, 5 steps): 28 to 44 s each on 16 vCPUs (Intel Xeon).", "r²SCAN single point with band energies (18 atoms, 175 k-points, bands at 78 k-points): 22 s on 16 vCPUs (Intel Xeon).", "Together these used 1.7 vCPU-hours."]}}